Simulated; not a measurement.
{"formula": "C36H20Fe4O12P2S2", "space_group": "P-1", "property": "relaxed structure and formation energy", "method": {"name": "r²SCAN+rVV10", "program": "dft", "known_error": "On molecular and organic crystals with hydrogen in our tests, none with a Hubbard U, it put 14 formation energies 0.1 eV per atom below their measured enthalpies, and made volumes 5% too small, on average. Its competing phases and elements may have used any of our builds. Put on one zero, their energies agreed within 0.13 meV per atom in nine of ten, but about one magnetic run in fifty ended in another state."}, "notes": ["The hull is built from a list of measured and predicted phases of these elements, in the same method. Most of those were relaxed by a learned potential and then loosely by DFT, which in a few left the potential's cell as it was.", "In our tests the cohesive energies of 22 transition metals missed by 0.4 eV per atom on average, and a compound carries its elements' errors in proportion.", "The formation energy leaves out zero-point energy, which matters with so much hydrogen.", "The cohesive energy is relative to free atoms, and not to free molecules.", "An organic compound can lie far above the hull and still keep, since its bonds change only over high barriers.", "The groups are judged by their atoms' distances, and leave out bonds to metals.", "A label such as Fe1 counts that element's sites, in the structure's order.", "Our list of phases has no other structure of this formula, so none was compared.", "In a crystal of molecules, the gap in r²SCAN+rVV10 was typically 35 to 45% narrower than by G₀W₀ in our tests."], "structure": {"cell": {"a": 9.884, "b": 10.387, "c": 11.236, "alpha": 103.37, "beta": 101.74, "gamma": 116.99}, "sites": [["Fe", "2i", 0.0935, 0.2197, 0.3824], ["Fe", "2i", 0.1902, 0.8874, 0.5966], ["H", "2i", -0.017, 0.0615, 0.891], ["H", "2i", 0.1037, 0.5958, 0.7439], ["H", "2i", 0.0936, 0.3173, 0.0601], ["H", "2i", 0.1319, 0.4688, 0.897], ["H", "2i", 0.229, 0.6115, 0.1366], ["H", "2i", 0.2816, 1.0163, 0.0688], ["H", "2i", 0.3071, 0.8872, 0.2199], ["H", "2i", 0.393, 0.5003, 0.1663], ["H", "2i", 0.4679, 0.1745, 0.9227], ["H", "2i", 0.4223, 0.5717, 0.9051], ["C", "2i", 0.1132, 0.1418, 0.9345], ["C", "2i", 0.1177, 0.7945, 0.4237], ["C", "2i", 0.1492, 0.6615, 0.8479], ["C", "2i", 0.1649, 0.5889, 0.9347], ["C", "2i", 0.1598, 0.3934, 0.353], ["C", "2i", 0.1761, 0.2861, 0.031], ["C", "2i", 0.1881, 0.8158, 0.8943], ["C", "2i", 0.2118, 0.3237, 0.5526], ["C", "2i", 0.2177, 0.1004, 0.8953], ["C", "2i", 0.2201, 0.6688, 0.0688], ["C", "2i", 0.2271, 0.177, 0.3263], ["C", "2i", 0.2485, 0.8966, 0.0297], ["C", "2i", 0.2634, 0.8233, 0.1158], ["C", "2i", 0.268, 0.7694, 0.6205], ["C", "2i", 0.3432, 0.3886, 0.0898], ["C", "2i", 0.3749, 0.0552, 0.6247], ["C", "2i", 0.3856, 0.2057, 0.9524], ["C", "2i", 0.4477, 0.3484, 0.0498], ["P", "2i", 0.1436, 0.9058, 0.7836], ["O", "2i", 0.0738, 0.7327, 0.3126], ["O", "2i", 0.2115, 0.5079, 0.3351], ["O", "2i", 0.2909, 0.392, 0.6612], ["O", "2i", 0.3183, 0.1507, 0.2952], ["O", "2i", 0.3208, 0.6935, 0.6345], ["O", "2i", 0.491, 0.1653, 0.6364], ["S", "2i", 0.0508, 0.0092, 0.5969]], "relaxed_in": "r²SCAN+rVV10", "before_relaxation": {"source": "a measured one from the Crystallography Open Database", "space_group": "P-1", "cell": {"a": 10.271, "b": 10.675, "c": 11.517, "alpha": 102.19, "beta": 102.93, "gamma": 117.93}, "sites": [["Fe", "2i", 0.0948, 0.2149, 0.3828], ["Fe", "2i", 0.185, 0.8931, 0.6016], ["H", "2i", 0.0062, 0.0711, 0.8904], ["H", "2i", 0.1049, 0.616, 0.7556], ["H", "2i", 0.1129, 0.3083, 0.0443], ["H", "2i", 0.1372, 0.4949, 0.8948], ["H", "2i", 0.228, 0.6189, 0.112], ["H", "2i", 0.2663, 0.9899, 0.0574], ["H", "2i", 0.2983, 0.867, 0.1936], ["H", "2i", 0.3828, 0.4734, 0.1438], ["H", "2i", 0.4458, 0.1743, 0.9287], ["H", "2i", 0.4494, 0.593, 0.9144], ["C", "2i", 0.1158, 0.1384, 0.929], ["C", "2i", 0.1185, 0.8041, 0.4298], ["C", "2i", 0.1426, 0.6669, 0.8434], ["C", "2i", 0.162, 0.5942, 0.9271], ["C", "2i", 0.1657, 0.388, 0.3533], ["C", "2i", 0.1801, 0.2807, 0.0221], ["C", "2i", 0.1796, 0.8157, 0.8913], ["C", "2i", 0.2126, 0.3216, 0.5518], ["C", "2i", 0.2146, 0.0972, 0.8941], ["C", "2i", 0.2177, 0.6687, 0.0568], ["C", "2i", 0.2281, 0.174, 0.332], ["C", "2i", 0.2391, 0.8899, 0.0237], ["C", "2i", 0.2581, 0.8162, 0.1054], ["C", "2i", 0.2649, 0.7801, 0.6263], ["C", "2i", 0.3406, 0.3795, 0.0807], ["C", "2i", 0.3703, 0.0632, 0.6345], ["C", "2i", 0.3782, 0.1999, 0.9526], ["C", "2i", 0.4411, 0.3397, 0.046], ["P", "2i", 0.1373, 0.9068, 0.7827], ["O", "2i", 0.0813, 0.7459, 0.3226], ["O", "2i", 0.2184, 0.5003, 0.3361], ["O", "2i", 0.2901, 0.3929, 0.6573], ["O", "2i", 0.3132, 0.1482, 0.3015], ["O", "2i", 0.3199, 0.7107, 0.6411], ["O", "2i", 0.4839, 0.1726, 0.6508], ["S", "2i", 0.0489, 0.0092, 0.5956]]}}, "values": {"formation_energy_eV_per_atom": -0.267, "energy_above_hull_meV_per_atom": 331, "cohesive_energy_eV_per_atom": 5.42, "band_gap_eV": 2.52, "gap_is_direct": true, "least_direct_gap_eV": 2.52, "density_g_per_cm3": 1.77, "volume_Å3_per_atom": 12.3, "magnetic_order": "none", "covalent_groups_of_non_metals_per_formula_unit": {"C12H10P": 2, "CO": 12, "S2": 1}, "dimensions_of_bonding": 0, "is_polar": false, "nearest_neighbours_Å": {"H–C": 1.08, "C–O": 1.15, "C–C": 1.39, "Fe–C": 1.75, "C–P": 1.82, "S–S": 2.13}, "neighbours": {"Fe1 and Fe2": "3 C at 1.75 to 1.78 Å, 1 P at 2.23 Å, 1 S at 2.25 Å and 1 Fe at 2.59 Å", "H1, H2, H3, H4, H5, H6, H7, H8, H9 and H10": "1 C at 1.08 to 1.09 Å", "C1, C3, C4, C6, C10, C12, C13, C15, C17 and C18": "1 H at 1.08 to 1.09 Å and 2 C at 1.39 to 1.40 Å (C–C–C 120 to 121°)", "C2, C5, C8, C11, C14 and C16": "1 O at 1.15 Å and 1 Fe at 1.75 to 1.78 Å (O–C–Fe 176 to 179°)", "C7 and C9": "2 C at 1.40 Å (119° apart) and 1 P at 1.82 Å", "P": "2 C at 1.82 Å (102° apart) and 2 Fe at 2.23 Å", "O1, O2, O3, O4, O5 and O6": "1 C at 1.15 Å", "S": "1 S at 2.13 Å and 2 Fe at 2.25 Å"}, "lowest_mixture_of_other_formulas": [{"formula": "C", "share_of_atoms": 0.428}, {"formula": "CH4", "space_group": "I-43m", "share_of_atoms": 0.23, "formation_energy_eV_per_atom": -0.258, "structure_is_from": "the Materials Project"}, {"formula": "Fe3(PO4)2(OH)2", "space_group": "P2_1/c", "share_of_atoms": 0.224, "formation_energy_eV_per_atom": -1.93, "structure_is_from": "the Materials Project"}, {"formula": "H2O", "space_group": "R-3", "share_of_atoms": 0.079, "formation_energy_eV_per_atom": -1.067, "structure_is_from": "the Materials Project"}, {"formula": "FeS2", "space_group": "Pnnm", "share_of_atoms": 0.04, "formation_energy_eV_per_atom": -0.57, "structure_is_from": "the Materials Project"}], "energy_above_that_mixture_meV_per_atom": 331}, "measured": ["Measured at an unlisted temperature: a = 10.271 Å, b = 10.675 Å, c = 11.517 Å, α = 102.19°, β = 102.93° and γ = 117.93° (Choi et al., Journal of the Chemical Society, Dalton Transactions, 1999; COD 7027722). The relaxed volume is 7.6% smaller. In the measured cell, the relaxed fractional coordinates put every atom but H within 0.21 Å of its measured place, and every H within 0.33 Å. A measured place of H is often rough, above all where it was found with X-rays, which hardly see H and put it too near the atom that it is bonded to."], "notes_on_the_results": {"notes": ["DFT reaches this structure both by itself and after a learned potential has taken the relaxation's first steps. No distortion of lower symmetry was looked for, except any that an order of spins or orbitals brings, so the crystal may be unstable against one.", "Its volume ends 8% smaller than in the measured structure from which it began. The calculation leaves out thermal and zero-point expansion.", "The strongest bonds, judged by their lengths, form separate Fe₄H₂₀C₃₆P₂O₁₂S₂ groups, and the shortest contact between those is H–H at 2.39 Å. Between atoms other than H it is O–O at 3.00 Å.", "The formation energy is relative to ferromagnetic bcc Fe, H₂ molecules, graphite, black P (measured enthalpies usually start from red P or else from white P, which lies higher), O₂ molecules and orthorhombic S₈.", "The FeS₂ in the mixture lies 7 meV per atom below its usual form, which is in space group Pa-3 (COD 7700358).", "No moments survive from a start with parallel spins.", "The band gap is direct, at Γ."]}, "run_times": {"relaxation_and_ground_state": ["The learned potential PET-OMat, first guess at the structure, which DFT may not use (76 atoms): 57 s on 4 vCPUs (AMD EPYC).", "r²SCAN+rVV10 single point, 2 runs (76 atoms, spin-polarised): 24 s (8 k-points) and 35 s (12 k-points) on 16 vCPUs (Intel Xeon).", "r²SCAN+rVV10 relaxation, 4 runs (76 atoms): from 39 s (18 k-points, 2 steps) to 59 s (8 k-points, 13 steps) on 16 vCPUs (Intel Xeon), summing to 3.3 min.", "r²SCAN+rVV10 single point with band energies, 2 runs (76 atoms, 18 k-points): 26 s (bands at 15 k-points) and 35 s (bands at 36 k-points) on 16 vCPUs (Intel Xeon).", "Together these used 89 vCPU-minutes."]}}